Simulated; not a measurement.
{"formula": "SrSnBr4", "space_group": "P2/m", "property": "refractive index and optical absorption", "method": {"name": "r²SCAN+rVV10 by independent particles, moved to HSE06's gap, without excitons, local fields, phonons or spin–orbit coupling", "program": "dft", "known_error": "In our tests on 54 crystals with direct gaps over 1.2 eV, it missed the refractive index measured below the gap by 3% on average, while Abbe numbers were about a quarter too high, and absorption near the edge was often only half the measured."}, "notes": ["Local fields would lower the index and the absorption most for light polarised perpendicular to its layers. In our tests on four layered semiconductors, that index less the one within the layers was 0.2 to 0.6 too high, so a large birefringence may be half the real one, and a small one many times too small or of the wrong sign.", "The onsets share the error of HSE06's gap. In our tests on 31 oxides and halides of Zn, Cd, Ga, In, Ge, Sn or Sb, HSE06's gap was nearly always narrower than the measured one, by 0.55 eV on average.", "Coordinates of k are in the reciprocal axes of the conventional cell.", "The remaining notes are on the crystal's structure and ground state.", "The gap of a halide in r²SCAN+rVV10 is typically 25 to 35% too narrow, by our tests."], "caution": "Some of these results are doubtful; see the notes after them.", "structure": {"cell": {"a": 6.201, "b": 4.425, "c": 7.695, "beta": 90.26}, "sites": [["Sr", "1a", 0, 0, 0], ["Sn", "1f", 0, 0.5, 0.5], ["Br", "2m", 0.2574, 0, 0.3378], ["Br", "2n", 0.2592, 0.5, 0.8287]], "relaxed_in": "r²SCAN+rVV10", "starting_structure": "a calculated one from the Alexandria database"}, "values": {"refractive_index_at_long_wavelengths": 2.02, "electronic_permittivity": 4.1, "refractive_index_at_589_nm": 2.11, "refractive_index_at_589_nm_by_polarisation": {"along a": 2.05, "along b": 2.14, "along c": 2.15}, "birefringence_at_long_wavelengths": 0.086, "birefringence_at_589_nm": 0.096, "abbe_number": 15, "onset_of_direct_absorption_at_1_per_μm_eV": 3.66, "onset_above_band_gap_eV": 0.34, "onset_of_direct_absorption_at_10_per_μm_eV": 4.2, "direct_absorption_at_589_nm_per_μm": 0, "efficiency_of_an_ideal_solar_cell_0.5_μm_thick_by_direct_absorption_percent": 0.6}, "ground_state": {"method": "r²SCAN+rVV10", "program": "dft", "energy_above_hull_meV_per_atom": 56, "magnetic_order": "none"}, "notes_on_the_results": {"notes": ["Every transition is moved up by 0.50 eV, which makes the least direct gap 3.62 eV, as in HSE06. The band gap in HSE06 is 3.33 eV, and without phonons nothing is absorbed between the two.", "The transition across r²SCAN+rVV10's least direct gap, at the zone-boundary point k = (0, 0, 0.5), is allowed: its Kane energy 2|p|²/m is 1.28 eV, as a mean over polarisations.", "Some polarisation reaches 1 per μm at 3.63 eV, and at 4.16 eV all of them do, a spread of 0.54 eV. The first polarisation lies at 27° from c and the last along b, 90° apart.", "Up to 11 eV, the mean ε₂, smoothed by 0.1 eV, has peaks of 6.3 at 4.9 eV, 7.0 at 6.2 eV and 3.9 at 9.4 eV.", "Spin–orbit coupling, which is left out, narrows the least direct gap by 0.08 eV, and may move the onsets by as much."]}, "run_times": {"this_property": ["HSE06 single point with band energies (6 atoms, 48 k-points, bands at 6 k-points): 12 s on 16 vCPUs (Intel Xeon).", "r²SCAN+rVV10 single point with independent-particle optics (6 atoms, 90 k-points, 45-point k-mesh for the optics, 68 bands, k·p interpolation between the k-points): 40 s on 4 vCPUs (Intel Xeon).", "r²SCAN+rVV10 single point with independent-particle optics (6 atoms, 90 k-points, 1 k-point for the optics, 21 empty bands): 31 s on 4 vCPUs (Intel Xeon).", "Together these used 7.9 vCPU-minutes."]}}